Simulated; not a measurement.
{"film": "amorphous In–Ga–Zn oxide (In:Ga:Zn = 2:1:1)", "defect": "one added H", "series": "Added H atoms in amorphous In–Ga–Zn oxide (In:Ga:Zn = 2:1:1), from site to site", "method": "Plane-wave PAW DFT in our DFT code, at the one k-point (¼, ¼, ¼) and at the film's own fixed lattice. r²SCAN found the structures, with the middle of a smooth cutoff at 330 eV in the searches and then at 540 eV. HSE06, DD-PBE0 and HISS are single points at those structures, at 510 eV. DD-PBE0 has 1/ε∞ = 0.267 of exact exchange, by the film's calculated ε∞, and HISS is a double range-separated hybrid. An even number of electrons was relaxed without spin, and then tested for a lower magnetic state in r²SCAN, but in the hybrids only at saddles with a narrow gap. \"HSE06, relaxed\" is no single point, but has each structure converged again in HSE06. At each charge DFT relaxed starting structures about the site, and for a full shell that stayed there a learned potential proposed more. The lowest form at the site was taken, which needn't be the lowest in the cell. Where hops were searched, it then settled, step by step, into any lower minimum that it reaches with its electrons kept, either over less than 0.2 eV or, if that minimum is no hop away, by a way no higher than its lowest hop. Values are for the settled form unless they say otherwise. H was searched throughout one sphere, of radius 3.5 Å about an O, so its forms lie at different places. At +1 it's a hydroxyl. At −1 it was searched as H⁻ on metal, and separately as a hydroxyl beside two electrons that metals trap within 4.2 Å of the H, and a level takes the lower of those in each method unless it says otherwise. That second search mostly began by drawing two metals together as the O between them made way. It had no learned potential, hops or settling, so how fast its form arises is unknown, and charge 0 wasn't started from it. A formation energy has the Fermi level at the conduction edge, counts O from ½O₂ and H from ½H₂ at rest, and has Kumagai and Oba's correction for a charge's images. A level (q/q′) is the Fermi level at which those charges tie. Levels are counted from the same method's conduction edge in the perfect cell, with its atoms at rest, so a negative one is in the gap and a positive one in the band. That edge is at Γ, from a 2×2×2 mesh. Electrons that spread over more than a quarter of the atoms are the band's, and give no value. Atoms' shares and charges, lengths and harmonic wavenumbers are r²SCAN's. A free energy adds the ideal gas and three modes for each atom that comes or goes, and no other change in the film's vibrations or edges. To see whether the glass itself had relaxed, each full shell's form was undone, with any missing O put back in the best of up to 25 holes. A form one hop away wasn't, and may include such a gain. It's the end of one of the lowest few hops, and others may end lower. In, Ga and Zn count as bonded to O within 2.65, 2.35 and 2.5 Å, and to H within 2.45, 2.2 and 2.25. A bond to O is broken or made if it passes that by 0.15 Å on both sides. Coordinates are in Å from the O, the vacant site, the H or the middle of two H.", "film's_making": "The film is modelled by 8 cubic, periodic and stoichiometric cells of 171 atoms, with no surface and no hydrogen of their own. A learned potential cooled each from a melt, at 10 K/ps from 1,900 to 700 K, at no pressure. r²SCAN relaxed the cells to zero pressure, though a cube keeps a shear stress of about 1 GPa, and aged them: it put a vacancy (neutral, and +2) or a proton at each O, or a hydride beside each metal atom, relaxed, undid that and relaxed again, and kept any form that was over 0.04 eV lower with no O–O or metal–metal bond. A wider search can still find lower ones. A sputtered or ALD film isn't made so, and its structure may differ.", "known_errors": "At 34 sites r²SCAN's search was repeated with twice the effort and another seed. Of their 60 forms, 49 kept their energy within 0.05 eV. Seven came out lower, by up to 0.4 eV (about 30% of r²SCAN's gap), and four higher, by up to 0.75. Forms in five compositions were relaxed again in cells eight times as large, in r²SCAN at the lower cutoff and with no new search. Some bare vacancies then gave their electrons to the band, and fell by 0.4 to 1.5 eV (30% of r²SCAN's gap or more), so the small cell can hold forms that a film wouldn't. They were all three neutral ones whose filled level lay within 0.3 eV of the conduction edge, three of 13 from there to 0.7, and seven of nine at +1 within 0.6, but none of 13 deeper forms. With electrons kept at the defect, 39 levels moved by 0.05 eV (root mean square; 4% of that gap), and 81 formation energies by 0.06, but 20 others, in which more than five atoms move over 0.5 Å, by 0.18 (15%). At the same structures, 16 r²SCAN levels differed in VASP by 0.04 eV, and 40 formation energies by 0.07 (root mean squares; 3 and 5% of the gap). From each method's conduction edge, 29 levels lay on average 0.57 eV higher in r²SCAN than in the RPA with G₀W₀'s edge, and 0.40 higher in HSE06 (19 and 14% of G₀W₀'s gap). DD-PBE0's and HISS's differed from the RPA's by 2 and 5% of it (root mean squares), though their gaps are 17% wider. Those tests were made before the hydroxyl was searched at −1. With about twice the starts its energy stayed within 0.05 eV at 17 of 24 sites, fell at six, by up to 0.3 eV (about 25% of r²SCAN's gap), and rose at one, by 0.4. A site then also starts from the whole cell's other minima, which lowered about one in eight, by a median of 0.3 eV and up to 1.2. Others may be missed by as much. In cells eight times as large, 20 forms with two electrons trapped beside one H were relaxed again too. Five of the nine whose filled level lay over r²SCAN's conduction edge or within 0.3 eV of it gave them to the band, but none of 11 deeper ones. With their electrons kept, their levels moved by 0.05 eV (root mean square; 3% of r²SCAN's gap). With the hydroxyl, 13 r²SCAN levels differed in VASP by 0.02 eV (2% of the gap), and 11 lay on average 0.57 eV over the RPA's, HSE06's 0.36 over, DD-PBE0's 0.04 under and HISS's 0.06 over (19, 12, 1 and 2% of G₀W₀'s gap). The correction for images puts its whole charge at the H, which by a model of two point charges lowers its level by about 0.02 eV.", "lab_check": "We found no measured thermodynamic level or formation energy of this defect in an amorphous film, so those and their trends with composition are unchecked. r²SCAN and HSE06 make H a shallow donor in crystalline ZnO, In₂O₃ and β-Ga₂O₃, as H or muonium is observed to be, while DD-PBE0 and HISS put its (+1/−1) level 0.3 eV under β-Ga₂O₃'s conduction edge. In dense amorphous InGaZnO₄ each method makes the lowest H⁺ stabler than the lowest H⁻ up to the conduction edge, in all eight cells, and in HSE06 no neutral atom was stable at any of 58 sites, as measured carriers and muons imply. A hydroxyl beside two trapped electrons, which was searched after that check, is stabler than the cell's lowest H⁺ at the edge in one of them in DD-PBE0 and HISS, and in none in r²SCAN or HSE06. With no bar set, H⁻'s filled level there (at the 50 or so sites where it stood out from the valence band) was on average 27% shallower in HSE06 than a measured state that grows with H but may be OH's, and 3 to 6% deeper in HISS and DD-PBE0. Five of hydrogen's harmonic wavenumbers in crystalline ZnO and In₂O₃ were 5.3% from measured ones in r²SCAN (root mean square, with the stretches' anharmonicity taken out), which just misses our bar of 5%. HSE06's gap of amorphous InGaZnO₄ is 21% under measured ones, and DD-PBE0's and HISS's are 8 to 9% over.", "cell": {"atoms": "In36 Ga18 Zn18 O99", "side_Å": 13.01, "film's_density_g/cm³": 6.1}, "site": "cell 2, site 155, an O that was chosen at random, apart from its cell's others", "cell's_gap_eV": {"r²SCAN": 1.25, "HSE06": 2.3, "DD-PBE0": 3.16, "HISS": 3.23, "HSE06, relaxed": 2.42}, "calculated_static_permittivity_in_the_correction": 13.8, "charges": [{"charge": "+1", "starting_structures": "59, of which 11 went to another place or bonding", "hydrogen_is": "a hydroxyl", "hydrogen": [{"nearest_O_Å": 0.977, "next_O_Å": 2.0, "between_those_O_Å": 2.9, "nearest_O's_metals": "In at 2.18 Å (5 O), In at 2.28 Å (6 O), In at 2.38 Å (5 O)", "Bader_charge_e": 0.59}], "from_the_chosen_site_Å": 2.76, "film's_change": {"furthest_move": "O by 0.23 Å"}, "atoms_within_3.5_Å_xyz": "H 0.00 0.00 0.00; O -0.25 0.91 0.26; O 0.20 -1.46 -1.35; In 1.20 2.12 -0.81; Ga 0.83 -2.47 0.13; In -1.90 1.41 -1.38; O -0.25 -2.13 1.72; O 2.26 -1.41 0.67; Ga 0.70 -0.19 -2.69; In -2.20 -1.31 1.24; In 0.06 1.50 2.44; O -2.94 0.08 -0.14; O -0.19 1.51 -2.53; O 2.25 0.67 -1.80; O -2.01 -2.53 -0.49; O 1.87 2.41 1.25; O -1.54 -0.03 2.95; Ga -1.42 -2.28 -2.22", "H's_wavenumbers_cm⁻¹": [3518, 964, 756], "formation_energy_eV": {"r²SCAN": -0.83, "HSE06": -0.65, "DD-PBE0": -0.29, "HISS": -0.29, "HSE06, relaxed": -0.59}, "of_which_the_images'_correction_in_r²SCAN_eV": 0.1, "a_lower_form_one_hop_away": {"hop": "the proton moves to another O", "barrier_in_r²SCAN_eV": 0.36, "formation_energy_eV": {"r²SCAN": -1.02, "HSE06": -0.84, "DD-PBE0": -0.48, "HISS": -0.52, "HSE06, relaxed": -0.78}}, "to_add_for_a_free_energy_eV": {"for its H, against 0.05 bar of H₂": {"100 °C": 0.44}}}, {"charge": "0", "searched_without": "any start from the hydroxyl beside trapped electrons, which with one electron may be a form too, and the lowest", "starting_structures": "2, of which 1 trapped their charge elsewhere in the film and 1 gave electrons to the conduction band", "no_form": "r²SCAN found none here, and the hybrids weren't tried."}, {"charge": "−1", "searched_as": "H⁻ on metal", "starting_structures": "45, of which 6 went to another place or bonding and 15 gave electrons to the conduction band", "hydrogen_is": "H on metal", "hydrogen": [{"nearest_O_Å": 2.585, "its_metals": "In at 1.75 Å (5 O)", "Bader_charge_e": -0.4}], "from_the_chosen_site_Å": 3.01, "film's_change": {"furthest_move": "O by 1.19 Å", "move_over_0.5_Å": "2 O and 1 Zn", "bonds_broken": "1 In–O and 1 Zn–O", "bonds_made": "1 Zn–O"}, "atoms_within_3.5_Å_xyz": "H 0.00 0.00 0.00; In 1.73 -0.27 -0.07; O 0.02 2.06 -1.56; Ga -1.61 1.98 -0.71; O -1.55 1.87 1.08; Zn -2.23 -1.28 -0.75; Zn 0.32 2.13 1.64; In -0.25 0.20 -2.69; O -1.59 -2.02 0.96; O 1.88 0.79 1.86; O -2.22 0.49 -1.65; O 1.24 -2.53 0.22; O 1.68 -0.62 -2.26; O -0.91 -1.83 -2.11; Ga -1.04 -1.53 2.61; Zn 0.97 -2.64 -2.06", "H's_wavenumbers_cm⁻¹": [1677, 681, 612], "highest_filled_Kohn–Sham_level_with_over_8%_on_H,_where_near_or_over_the_valence_edge_eV": {"r²SCAN": -1.09, "HSE06": -1.94, "DD-PBE0": -2.77, "HISS": -2.74, "HSE06, relaxed": -1.99}, "formation_energy_eV": {"r²SCAN": 1.33, "HSE06": 1.19, "DD-PBE0": 0.82, "HISS": 0.87, "HSE06, relaxed": 1.15}, "of_which_the_images'_correction_in_r²SCAN_eV": 0.11, "to_add_for_a_free_energy_eV": {"for its H, against 0.05 bar of H₂": {"100 °C": 0.3}}}, {"charge": "−1", "searched_as": "a hydroxyl beside two trapped electrons", "starting_structures": "96, of which 67 gave electrons to the conduction band, 8 went to another place or bonding and 3 trapped their charge elsewhere in the film. The structure given was relaxed from a minimum of another search in this cell", "hydrogen_is": "a hydroxyl", "hydrogen": [{"nearest_O_Å": 0.972, "next_O_Å": 2.08, "between_those_O_Å": 2.99, "nearest_O's_metals": "In at 2.25 Å (6 O), In at 2.26 Å (6 O), In at 2.38 Å (5 O)", "Bader_charge_e": 0.58}], "trapped_electrons": {"of_the_highest_filled_level": "In with 4 O has 20% (and gains 0.57 e), In with 5 O has 17% (and gains 0.43 e)", "closest_of_those_metals": "In–In at 2.77 Å, against 3.39 in the perfect film"}, "from_the_chosen_site_Å": 2.91, "film's_change": {"furthest_move": "O by 1.48 Å", "move_over_0.5_Å": "1 O, 1 Zn and 1 In", "bonds_broken": "1 In–O and 1 Zn–O", "bonds_made": "1 In–O"}, "atoms_within_3.5_Å_xyz": "H 0.00 0.00 0.00; O -0.24 0.91 0.27; O 0.14 -1.61 -1.30; Ga 0.58 -0.27 -2.61; In -1.83 1.62 -1.16; Ga 0.71 -2.62 0.19; O 2.09 0.57 -1.69; In 1.31 2.35 -0.81; In 0.07 1.42 2.45; O -0.34 -2.26 1.77; O 2.26 -1.71 0.72; O -2.94 0.10 -0.02; In -2.27 -1.37 1.29; O -0.35 1.37 -2.62; O 1.81 2.19 1.37; O -2.10 -2.59 -0.42; O -1.61 -0.12 3.00", "H's_wavenumbers_cm⁻¹": [3606, 904, 707], "trapped_electrons'_Kohn–Sham_level_eV": {"r²SCAN": -0.19, "HSE06": -0.75, "DD-PBE0": -1.52, "HISS": -1.26, "HSE06, relaxed": -0.85}, "formation_energy_eV": {"r²SCAN": 0.13, "HSE06": -0.03, "DD-PBE0": -0.39, "HISS": -0.32, "HSE06, relaxed": -0.06}, "of_which_the_images'_correction_in_r²SCAN_eV": 0.06, "to_add_for_a_free_energy_eV": {"for its H, against 0.05 bar of H₂": {"100 °C": 0.44}}, "relaxed_at_+1,_in_r²SCAN_at_the_lower_cutoff": {"over_the_form_given_at_+1_eV": 0.22, "film's_furthest_atom_from_its_first_place_Å": 0.89}}], "level_(+1/−1)_from_the_conduction_edge_eV": {"r²SCAN": 0.48, "HSE06": 0.31, "DD-PBE0": -0.05, "HISS": -0.02, "HSE06, relaxed": 0.27}, "that_level_with_each_form_at_−1_eV": {"searched as H⁻ on metal": {"r²SCAN": 1.08, "HSE06": 0.92, "DD-PBE0": 0.55, "HISS": 0.58, "HSE06, relaxed": 0.87}, "searched as a hydroxyl beside two trapped electrons": {"r²SCAN": 0.48, "HSE06": 0.31, "DD-PBE0": -0.05, "HISS": -0.02, "HSE06, relaxed": 0.27}}, "that_level_with_the_lower_forms_one_hop_away_eV": {"r²SCAN": 0.57, "HSE06": 0.41, "DD-PBE0": 0.05, "HISS": 0.1, "HSE06, relaxed": 0.36}, "stable_charge_at_the_conduction_edge,_before_any_hop": {"r²SCAN": "+1", "HSE06": "+1", "DD-PBE0": "−1", "HISS": "−1", "HSE06, relaxed": "+1"}, "those_methods_agree_on_it": false, "notes": ["In the first form at −1, the film doesn't go back once the defect is undone, but in r²SCAN stays 0.06 eV over where it began.", "In DD-PBE0 and HISS, the other charge is the stable one after that hop.", "In the second form at −1, in r²SCAN, the highest filled level lies over the conduction edge or within 0.3 eV of it, so in a larger cell the band may take its electrons."], "note_on_the_runs": "A run of rough relaxations has up to four, with the time of all and the steps of the longest.", "run_times": ["rough r²SCAN relaxations of a search, in our DFT code, 33 runs (171 to 172 atoms): 37 to 555 s each on 8 vCPUs (AMD EPYC, Intel Xeon).", "relaxations with a learned potential, and not DFT, 2 runs (172 atoms): 6 to 8 s each on one shared H100.", "r²SCAN relaxation and single point, in our DFT code, 5 runs (171 to 172 atoms): 195 to 360 s each on 8 vCPUs (AMD EPYC).", "single points in HSE06, DD-PBE0, HISS, with the search for lower states, in our DFT code, 2 runs (172 atoms): 42 to 50 s each on one H200.", "HSE06 relaxation and single point, in our DFT code, 2 runs (171 to 172 atoms): 21 to 38 s each on one H200.", "r²SCAN force constants by finite differences, in our DFT code, 3 runs (172 atoms): 271 to 571 s each on 8 vCPUs (AMD EPYC).", "HSE06 relaxation and single point, in our DFT code, 2 runs (172 atoms): 23 to 34 s each on one H100.", "the molecule H₂ in each method, in our DFT code (2 atoms): 179 s on 8 vCPUs (AMD EPYC).", "rough r²SCAN relaxations of a search, in our DFT code, 27 runs (171 to 172 atoms): 121 to 2,964 s each on 4 vCPUs (AMD EPYC, Intel Xeon).", "single points in HSE06, DD-PBE0, HISS, with the search for lower states, in our DFT code, 2 runs (171 to 172 atoms): 49 to 62 s each on one H100.", "single points in r²SCAN, HSE06, DD-PBE0, HISS, with the search for lower states, in our DFT code (171 atoms): 126 s on one H200.", "single points in HSE06, with the search for lower states, in our DFT code (171 atoms): 46 s on one H200."]}